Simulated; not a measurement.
{"formula": "Cu2WO4", "space_group": "P-1", "property": "elastic stiffness", "method": {"name": "r²SCAN, from the stresses under strains of about 1% with the atoms relaxed, at 0 K", "program": "dft", "known_error": "In our tests of r²SCAN on semiconductors and insulators without moments, the bulk modulus was typically 6% from the measured one (167 crystals), and the shear modulus 4%, mostly too high (57)."}, "notes": ["The constants are the independent ones, in Voigt's notation, with x along a and y in the plane of a and b.", "The first three moduli are a polycrystal's, as Hill's means of Reuss's and Voigt's bounds, and they give the sound speeds and the Debye temperature. The hydrostatic bulk modulus is a single crystal's, in the limit of zero pressure. The minimum conductivity is Cahill's estimate of what vibrations alone would carry in the same solid fully disordered, at high temperature, and isn't the crystal's.", "An elastically stable crystal can still have unstable vibrations.", "The values leave out spin–orbit coupling.", "The remaining notes are on the crystal's structure and ground state.", "r²SCAN binds monovalent Cu in oxides too weakly against divalent Cu and the metal, by about 0.1 eV for each Cu atom in our test against measurement. So it makes Cu₂O unstable against CuO and Cu, though the real one is stable.", "r²SCAN puts Cu's and Ag's filled d levels too high, so such a compound's gap is typically 0.8 to 1.5 eV too narrow, and can close."], "caution": "Some of these results are doubtful; see the notes after them.", "values": {"bulk_modulus_GPa": 60.5, "shear_modulus_GPa": 25.1, "young_modulus_GPa": 66.1, "poisson_ratio": 0.32, "elastically_stable": true, "elastic_constants_GPa": {"C11": 190, "C12": 56.7, "C13": 65.9, "C22": 70.0, "C23": 40.5, "C33": 106, "C44": 24.3, "C55": 26.7, "C66": 27.4, "C14": -0.5, "C15": -14.5, "C16": -35.1, "C24": -14.4, "C25": -15.0, "C26": -13.0, "C34": -12.4, "C35": 1.3, "C36": -5.2, "C45": 0.0, "C46": -0.7, "C56": 2.5}, "density_g_per_cm3": 7.1, "hydrostatic_bulk_modulus_GPa": 44.1, "bulk_modulus_bounds_GPa": [44.1, 77.0], "shear_modulus_bounds_GPa": [20.9, 29.2], "universal_anisotropy_index": 2.7, "bulk_over_shear_modulus": 2.41, "young_moduli_along_x_y_z_GPa": [99.3, 35.7, 66.0], "linear_compressibilities_along_x_y_z_per_TPa": [1.38, 17.5, 3.74], "longitudinal_sound_speed_km_per_s": 3.64, "transverse_sound_speed_km_per_s": 1.88, "mean_sound_speed_km_per_s": 2.1, "debye_temperature_K": 270, "minimum_lattice_thermal_conductivity_W_per_m_K": 0.76}, "structure": {"cell": {"a": 5.861, "b": 7.892, "c": 8.141, "alpha": 110.18, "beta": 95.09, "gamma": 92.99}, "sites": [["Cu", "1a", 0, 0, 0], ["Cu", "1b", 0, 0, 0.5], ["Cu", "2i", 0.1282, 0.3615, 0.0479], ["Cu", "2i", 0.1429, 0.2423, 0.3368], ["Cu", "2i", 0.2193, 0.7041, 0.4013], ["W", "2i", 0.3476, 0.6381, 0.7748], ["W", "2i", 0.4913, 0.0719, 0.82], ["O", "2i", 0.1342, 0.6644, 0.6026], ["O", "2i", 0.1391, 0.5417, 0.8756], ["O", "2i", 0.2494, 0.0651, 0.6695], ["O", "2i", 0.28, 0.8217, 0.2473], ["O", "2i", 0.2921, 0.9226, 0.9488], ["O", "2i", 0.4196, 0.287, 0.0085], ["O", "2i", 0.4341, 0.1735, 0.2867], ["O", "2i", 0.4892, 0.4537, 0.6582]], "relaxed_in": "r²SCAN", "starting_structure": "a calculated one from the Materials Project"}, "ground_state": {"method": "r²SCAN", "program": "dft", "energy_above_hull_meV_per_atom": 54, "magnetic_order": "none"}, "notes_on_the_results": {"notes": ["The crystal is so anisotropic that its polycrystal's moduli are only a rough guide.", "The remaining notes are on the crystal's structure and ground state.", "The crystal's relaxation began in space group P1 with 28 atoms in the primitive cell, and ended within 0.03 Å of the higher symmetry of space group P-1.", "Learned potentials relaxed some other structures of this formula and put them higher, and DFT didn't calculate them, so one may still be lower."]}, "run_times": {"this_property": ["r²SCAN relaxation in a fixed cell for the elastic constants, 13 runs (28 atoms, 60 k-points): from 49 s (1 step) to 4.7 min (8 steps) on 16 vCPUs, summing to 36 min."]}}